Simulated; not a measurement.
{"formula": "V3GeC", "space_group": "Cmcm", "property": "Raman spectrum", "method": {"name": "harmonic modes at Γ, from force constants by perturbation theory in r²SCAN", "program": "The DFT code, with our own scripts for the modes and their symmetries", "known_error": "In our tests on 8 metals, half of 23 measured Raman lines were met within 2.1%, but three were 13 to 15% off."}, "notes": ["The lines' areas aren't calculated.", "The k-points can move a metal's low modes far: in our tests a denser mesh raised one by half in one metal, and made a large imaginary one real in another."], "caution": "Some of these results are doubtful; see the notes after them.", "structure": {"cell": {"a": 3.058, "b": 9.949, "c": 7.819}, "sites": [["V", "4c", 0, 0.0413, 0.25], ["V", "8f", 0, 0.3702, 0.0484], ["Ge", "4c", 0, 0.7438, 0.25], ["C", "4a", 0, 0, 0]], "relaxed_in": "r²SCAN", "starting_structure": "a calculated one from the Materials Project"}, "values": {"lines_allowed_by_symmetry": 12, "strongest_line_cm-1": null, "strongest_line_percent_of_area": null, "strongest_line_efficiency_1e-9_per_cm_per_sr": null, "total_efficiency_1e-9_per_cm_per_sr": null, "lines": [{"frequency_cm-1": 152, "symmetry": "B1g", "kinetic_energy_and_motion": "Ge 62%, V 38%"}, {"frequency_cm-1": 160, "symmetry": "Ag", "kinetic_energy_and_motion": "Ge 64%, V 36%"}, {"frequency_cm-1": 184, "symmetry": "B3g", "kinetic_energy_and_motion": "Ge 55%, V 45%"}, {"frequency_cm-1": 222, "symmetry": "B3g", "kinetic_energy_and_motion": "V 88%"}, {"frequency_cm-1": 222, "symmetry": "Ag", "kinetic_energy_and_motion": "V 97%"}, {"frequency_cm-1": 230, "symmetry": "B2g", "kinetic_energy_and_motion": "V 100%"}, {"frequency_cm-1": 234, "symmetry": "B1g", "kinetic_energy_and_motion": "V 98%"}, {"frequency_cm-1": 259, "symmetry": "B1g", "kinetic_energy_and_motion": "V 64%, Ge 36%"}, {"frequency_cm-1": 271, "symmetry": "Ag", "kinetic_energy_and_motion": "V 78%, Ge 22%"}, {"frequency_cm-1": 287, "symmetry": "B3g", "kinetic_energy_and_motion": "V 73%, Ge 27%"}, {"frequency_cm-1": 328, "symmetry": "Ag", "kinetic_energy_and_motion": "V 88%"}, {"frequency_cm-1": 354, "symmetry": "B3g", "kinetic_energy_and_motion": "V 94%"}], "optical_modes_by_where_symmetry_allows_them": {"Raman": "4Ag + 3B1g + B2g + 4B3g", "infrared": "5B1u + 5B2u + 3B3u", "neither Raman nor infrared": "2Au"}}, "ground_state": {"method": "r²SCAN", "program": "dft", "energy_above_hull_meV_per_atom": 0, "magnetic_order": "none"}, "notes_on_the_results": {"notes": ["In r²SCAN the crystal has no gap, so any laser would be in resonance.", "A separate calculation of its harmonic spectrum, by frozen waves, found no imaginary mode at its own wavevectors."]}, "run_times": {"this_property": ["r²SCAN DFPT Γ-point phonons with their ground state (10 atoms, 800 k-points): 17 min on 16 vCPUs (AMD EPYC)."]}}